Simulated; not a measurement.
{"material": "amorphous SiO₂/largely crystalline HfO₂ with an oxide layer of 75% Tc and 25% Zr", "family": "dipole layers between amorphous silica and largely crystalline hafnia", "design": {"dopant": "Tc", "codopant": "Zr", "share": 25}, "added_cations_1e14_per_cm2": {"Tc": 5.44, "Zr": 1.81}, "method": "Learned potentials made this structure. NEP89 quenched the two films, and PET-MAD relaxed them, and then, with every mass set to 25 u, melted the middle of the stack at 5000 K, held it at 3200 K for 4.5 ps, cooled it to 1400 K in 9 ps and then to 100 K, and relaxed it. r²SCAN at 500 eV (PAW, Γ point, dipole correction) then relaxed it for up to 12 steps, towards 0.12 eV/Å. Atoms tagged 0 stayed where the potentials put them, and those tagged 2 moved as one body. The undoped stacks' and crystalline oxides' values were calculated beforehand in the DFT code, with the same PAW files. A threshold shift is the vacuum step of a blank, which is the same stack with a layer of HfO₂, less this stack's. In trials with Tc alone, no chain of bonds joined the silica to the hafnia in 8 of 11 cells. The shift of such a cell is that of two separate faces with the oxide between them, and not of a bonded gate stack.", "check_against_measurements": "This method missed its check: for six elements, differences between mean shifts were 0.32 V off, where 0.25 was allowed and predicting no change gives 0.44. That supports a large change's direction, and not its size. The other quantities are unchecked. No measured shift was compared for Tc. No measured shift was compared for Zr.", "limits": "There is no silicon channel, gate metal or fixed charge, and the layer was put at the interface by hand. The potentials have no explicit long-range electrostatics. PET-MAD's energies favour large dipoles more than r²SCAN's do, so it probably exaggerates differences between layers. The slab's free faces can set its gap. The melt's height is fixed by an assumed volume for each oxide, which the added thickness mostly repeats.", "note": "This is one small glass. Its step scatters from glass to glass by 0.6 to 1.2 V, depending on the layer, so only the mean of many is a prediction. A state's shares are as the DFT code divides it among the atoms, and another division would give other shares.", "zero_of_the_shifts": "The blank only adds HfO₂ to HfO₂, which should shift nothing, yet its vacuum step lies 0.26 ± 0.05 V from that of the stack with no layer, for an unknown cause. So the zero of these shifts is unsure by about that much, and those from the blank were mostly more negative than the measured ones. This layer's mean shift is negative from the blank and positive from the stack with no layer, so the calculation doesn't show which way it moves a threshold.", "left_out_of_the_mean_because": "the gap was under 0.2 eV", "r2SCAN": {"vacuum_step_hafnia_less_silica_eV": -0.046, "slab_gap_eV": 0.016, "highest_filled_state_shares": {"Si": 0.0, "O": 0.39, "Hf": 0.03, "Tc": 0.56, "Zr": 0.01}, "lowest_empty_state_shares": {"Si": 0.01, "O": 0.45, "Hf": 0.0, "Tc": 0.53, "Zr": 0.0}, "threshold_shift_V": -1.358, "largest_force_left_eV_per_angstrom": 0.514, "dopants": {"Tc": {"effective_coordination_number": 3.95, "oxygen_bond_angstrom": 1.737, "share_of_its_oxygens_on_Si": 0.12, "share_of_its_oxygens_on_Hf": 0.4}, "Zr": {"effective_coordination_number": 5.84, "oxygen_bond_angstrom": 2.112, "share_of_its_oxygens_on_Si": 0.15, "share_of_its_oxygens_on_Hf": 0.69}}, "Si_O_Si_bridges": 44, "oxygens_on_one_Si": 8, "O_O_bonds": 1}, "structure_from_the_learned_potentials": {"cell_angstrom": [10.5, 10.5, 31.0], "elements": "Si O Si O O Si Si O Si O O O O Si O Si O O O O Si O Si O O Si Si Si O O O O Si O O Si O O O Si O O O Si O Si O O O O O O O Si Si O O O O O O O Si Si Si O Si O O Si O O O Hf O O O Hf Hf O Hf O O O O O O O O O O Hf O O O Hf O O O Hf O O O O O Hf O O O Hf O Hf O Hf Hf O Hf O O O O O Hf Hf O Hf Hf O O O Hf O Hf Hf O O Hf O O O Hf O Hf Hf O O O O O O O O Tc Tc O O O O O O O Zr Zr O O Tc O O O Tc O O Tc Tc O O O", "tags": "000011000110111111111010000111101010110101001101010011001110000000001100122111212212122122211111112122112221221221221211122211112212211221222111111111111111111111111111111111111", "positions_angstrom": [[4.75, 7.036, 8.408], [2.42, 5.132, 5.663], [0.911, 1.338, 5.928], [9.968, 1.146, 5.158], [2.192, 1.788, 16.662], [7.379, 5.698, 9.104], [4.015, 5.354, 6.04], [6.361, 6.863, 8.618], [9.177, 10.267, 5.592], [9.93, 7.636, 8.993], [7.756, 2.559, 11.451], [8.077, 5.046, 7.761], [4.402, 2.501, 14.374], [4.278, 0.834, 10.813], [6.694, 4.509, 9.997], [9.585, 7.164, 10.478], [2.435, 4.208, 10.293], [1.736, 1.194, 14.288], [4.517, 0.969, 9.218], [1.799, 8.774, 9.616], [1.541, 4.826, 9.106], [4.184, 5.686, 7.649], [3.075, 8.465, 10.565], [8.884, 2.545, 7.873], [4.571, 6.675, 5.252], [6.017, 2.934, 6.015], [1.333, 4.062, 6.256], [7.19, 1.103, 11.046], [2.708, 7.824, 12.058], [10.274, 7.377, 15.223], [3.681, 9.86, 11.065], [9.097, 10.41, 7.232], [2.425, 3.313, 11.635], [2.568, 8.235, 5.271], [0.182, 5.945, 10.89], [8.727, 3.839, 6.9], [9.783, 8.553, 11.293], [7.105, 1.068, 9.428], [7.56, 3.459, 5.811], [0.613, 1.552, 13.136], [10.188, 4.301, 6.263], [0.286, 0.294, 12.146], [1.618, 2.688, 5.422], [0.97, 7.788, 8.624], [1.795, 6.377, 8.706], [9.711, 10.201, 11.092], [4.386, 8.223, 7.348], [3.277, 1.95, 11.362], [6.209, 0.022, 7.267], [9.867, 0.486, 9.638], [0.701, 8.116, 7.089], [10.209, 9.089, 5.071], [10.475, 4.923, 9.783], [4.547, 3.779, 13.416], [6.171, 10.5, 5.637], [0.667, 1.459, 7.527], [8.163, 6.463, 10.32], [5.44, 3.552, 12.078], [4.118, 7.466, 9.844], [5.818, 1.536, 5.176], [7.659, 10.104, 5.061], [1.819, 3.884, 7.778], [4.148, 8.184, 5.726], [5.887, 1.155, 8.377], [1.2, 8.951, 5.785], [4.926, 4.071, 5.623], [9.696, 1.158, 8.117], [5.078, 9.391, 5.136], [4.681, 7.668, 17.554], [6.891, 3.916, 11.486], [1.77, 10.483, 5.797], [5.759, 2.565, 7.586], [6.532, 7.954, 15.536], [4.229, 2.532, 25.514], [0.229, 9.535, 23.926], [6.749, 4.334, 22.279], [3.55, 7.053, 14.639], [5.985, 9.494, 21.446], [6.895, 7.782, 24.412], [3.01, 4.564, 19.465], [4.232, 6.03, 25.513], [3.086, 0.782, 25.936], [9.163, 3.674, 21.93], [5.528, 7.78, 25.884], [5.56, 10.383, 19.434], [0.231, 6.034, 23.926], [5.48, 9.534, 23.928], [1.848, 8.636, 16.411], [0.276, 4.282, 25.881], [8.005, 2.532, 24.123], [8.008, 6.032, 24.121], [0.219, 1.582, 15.92], [6.633, 7.877, 22.42], [8.153, 6.344, 21.164], [5.01, 2.982, 18.235], [5.948, 6.161, 21.644], [7.951, 9.117, 20.276], [2.679, 7.409, 19.758], [8.336, 4.282, 25.934], [2.273, 6.047, 21.095], [5.477, 2.533, 23.927], [3.088, 7.783, 25.935], [0.241, 3.106, 19.775], [1.815, 7.626, 22.323], [0.226, 2.531, 23.923], [9.481, 2.531, 25.51], [3.085, 4.282, 25.939], [8.295, 5.865, 15.076], [5.527, 4.281, 25.883], [9.484, 9.531, 25.514], [3.918, 9.509, 21.317], [9.48, 6.031, 25.511], [0.279, 0.783, 25.883], [9.242, 3.619, 18.651], [1.644, 4.282, 24.41], [2.758, 9.533, 24.124], [1.828, 9.446, 21.478], [5.48, 6.031, 23.926], [3.502, 10.355, 17.52], [5.456, 7.745, 20.268], [1.233, 4.382, 22.199], [8.338, 0.784, 25.938], [4.231, 9.532, 25.513], [6.894, 0.782, 24.412], [5.831, 5.161, 19.63], [9.669, 5.536, 22.2], [4.038, 8.758, 19.25], [0.162, 6.263, 20.676], [2.755, 2.533, 24.125], [2.758, 6.031, 24.124], [7.415, 2.569, 21.53], [5.528, 0.784, 25.885], [1.644, 0.781, 24.409], [6.344, 1.189, 18.203], [0.055, 9.037, 20.463], [8.006, 9.532, 24.13], [1.646, 7.782, 24.41], [4.09, 5.483, 21.592], [8.337, 7.779, 25.938], [0.278, 7.783, 25.882], [6.893, 4.282, 24.41], [0.413, 0.65, 18.152], [9.288, 10.44, 19.716], [0.38, 2.518, 21.672], [7.494, 2.756, 19.502], [2.769, 2.01, 19.444], [8.176, 0.558, 18.135], [6.276, 5.429, 16.652], [3.849, 9.771, 14.227], [0.992, 2.808, 12.158], [5.349, 5.002, 14.196], [7.454, 3.222, 14.976], [0.168, 8.576, 16.314], [6.242, 7.12, 16.967], [9.786, 3.005, 16.883], [5.41, 7.88, 12.864], [7.614, 4.849, 12.638], [3.1, 4.196, 12.831], [5.007, 2.839, 20.916], [9.997, 8.275, 17.906], [9.228, 1.296, 21.159], [9.131, 7.289, 19.67], [3.784, 0.994, 15.484], [5.692, 0.843, 11.608], [6.735, 0.792, 22.161], [7.201, 4.78, 14.451], [9.106, 5.528, 18.626], [9.909, 1.972, 14.142], [1.468, 0.832, 22.15], [2.225, 0.852, 18.379], [7.436, 7.543, 18.12], [5.537, 0.96, 16.422], [3.877, 8.177, 13.458], [4.612, 3.926, 19.648], [8.192, 10.49, 11.591], [10.072, 10.128, 15.721], [2.241, 9.917, 19.52]]}, "structure_after_r2SCAN": {"cell_angstrom": [10.5, 10.5, 31.0], "elements": "Si O Si O O Si Si O Si O O O O Si O Si O O O O Si O Si O O Si Si Si O O O O Si O O Si O O O Si O O O Si O Si O O O O O O O Si Si O O O O O O O Si Si Si O Si O O Si O O O Hf O O O Hf Hf O Hf O O O O O O O O O O Hf O O O Hf O O O Hf O O O O O Hf O O O Hf O Hf O Hf Hf O Hf O O O O O Hf Hf O Hf Hf O O O Hf O Hf Hf O O Hf O O O Hf O Hf Hf O O O O O O O O Tc Tc O O O O O O O Zr Zr O O Tc O O O Tc O O Tc Tc O O O", "tags": "000011000110111111111010000111101010110101001101010011001110000000001100122111212212122122211111112122112221221221221211122211112212211221222111111111111111111111111111111111111", "positions_angstrom": [[4.75, 7.036, 8.408], [2.42, 5.132, 5.663], [0.911, 1.338, 5.928], [9.968, 1.146, 5.158], [2.084, 2.189, 16.489], [7.368, 5.684, 9.1], [4.015, 5.354, 6.04], [6.361, 6.863, 8.618], [9.177, 10.267, 5.592], [9.931, 7.633, 8.982], [7.696, 2.601, 11.464], [8.077, 5.046, 7.761], [4.342, 2.771, 14.395], [4.261, 0.837, 10.792], [6.657, 4.503, 9.957], [9.571, 7.169, 10.467], [2.502, 4.235, 10.22], [1.713, 1.353, 14.146], [4.509, 0.936, 9.193], [1.797, 8.791, 9.592], [1.563, 4.846, 9.086], [4.184, 5.686, 7.649], [3.063, 8.473, 10.552], [8.884, 2.545, 7.873], [4.571, 6.675, 5.252], [6.017, 2.934, 6.015], [1.333, 4.062, 6.256], [7.164, 1.14, 11.057], [2.641, 7.835, 12.026], [10.434, 7.598, 15.13], [3.685, 9.852, 11.067], [9.097, 10.41, 7.232], [2.398, 3.32, 11.547], [2.568, 8.235, 5.271], [0.193, 5.961, 10.863], [8.727, 3.839, 6.9], [9.755, 8.56, 11.276], [7.094, 1.094, 9.432], [7.56, 3.459, 5.811], [0.558, 1.643, 13.021], [10.188, 4.301, 6.263], [0.259, 0.306, 12.117], [1.618, 2.688, 5.422], [0.97, 7.788, 8.624], [1.809, 6.391, 8.676], [9.678, 10.211, 11.087], [4.386, 8.223, 7.348], [3.25, 1.951, 11.308], [6.209, 0.022, 7.267], [9.852, 0.49, 9.625], [0.701, 8.116, 7.089], [10.209, 9.089, 5.071], [10.501, 4.938, 9.762], [4.457, 3.951, 13.337], [6.171, 10.5, 5.637], [0.667, 1.459, 7.527], [8.167, 6.452, 10.293], [5.351, 3.592, 12.022], [4.106, 7.466, 9.836], [5.818, 1.536, 5.176], [7.659, 10.104, 5.061], [1.819, 3.884, 7.778], [4.148, 8.184, 5.726], [5.887, 1.155, 8.377], [1.2, 8.951, 5.785], [4.926, 4.071, 5.623], [9.696, 1.158, 8.117], [5.078, 9.391, 5.136], [4.672, 8.274, 17.135], [6.82, 3.956, 11.478], [1.77, 10.483, 5.797], [5.759, 2.565, 7.586], [6.856, 8.671, 15.475], [4.154, 2.847, 25.171], [0.154, 9.851, 23.583], [6.695, 4.657, 21.931], [3.294, 7.232, 14.691], [5.93, 9.814, 21.113], [6.82, 8.097, 24.068], [2.948, 4.848, 19.098], [4.156, 6.346, 25.17], [3.011, 1.098, 25.593], [9.106, 3.982, 21.576], [5.453, 8.095, 25.541], [5.532, 10.685, 19.139], [0.156, 6.349, 23.583], [5.404, 9.85, 23.585], [1.805, 9.094, 16.369], [0.201, 4.597, 25.538], [7.93, 2.847, 23.78], [7.932, 6.347, 23.778], [0.137, 1.877, 15.807], [6.552, 8.184, 22.084], [8.057, 6.645, 20.846], [4.914, 3.257, 17.866], [5.864, 6.486, 21.29], [7.869, 9.46, 20.016], [2.623, 7.67, 19.368], [8.26, 4.597, 25.591], [2.21, 6.358, 20.756], [5.401, 2.848, 23.584], [3.012, 8.098, 25.592], [0.171, 3.475, 19.431], [1.798, 7.937, 21.979], [0.151, 2.846, 23.58], [9.406, 2.846, 25.168], [3.01, 4.598, 25.596], [8.125, 6.523, 14.547], [5.452, 4.596, 25.54], [9.408, 9.846, 25.171], [3.811, 9.843, 20.969], [9.405, 6.346, 25.168], [0.204, 1.098, 25.54], [9.159, 4.02, 18.352], [1.569, 4.597, 24.067], [2.682, 9.848, 23.781], [1.728, 9.778, 21.191], [5.404, 6.347, 23.583], [3.473, 10.864, 17.394], [5.334, 8.069, 19.945], [1.188, 4.683, 21.87], [8.262, 1.099, 25.595], [4.156, 9.848, 25.17], [6.819, 1.097, 24.07], [5.752, 5.484, 19.227], [9.545, 5.837, 21.903], [3.897, 9.131, 18.96], [0.08, 6.575, 20.427], [2.679, 2.848, 23.782], [2.683, 6.346, 23.781], [7.355, 2.883, 21.193], [5.452, 1.099, 25.542], [1.568, 1.097, 24.066], [6.266, 1.461, 17.867], [-0.062, 9.316, 20.213], [7.931, 9.848, 23.787], [1.571, 8.097, 24.067], [4.027, 5.742, 21.198], [8.262, 8.094, 25.594], [0.203, 8.099, 25.539], [6.818, 4.597, 24.067], [0.264, 0.959, 17.838], [9.225, 10.755, 19.382], [0.34, 2.852, 21.322], [7.435, 3.098, 19.166], [2.623, 2.344, 19.426], [8.083, 0.823, 17.812], [6.226, 6.049, 16.185], [3.652, 9.903, 14.133], [0.93, 2.816, 11.938], [5.176, 5.286, 13.945], [7.404, 3.811, 15.074], [0.144, 8.908, 16.138], [6.271, 7.714, 16.708], [9.729, 3.373, 16.614], [5.304, 7.977, 13.045], [7.502, 4.976, 12.543], [2.987, 4.245, 12.739], [4.968, 3.181, 20.564], [9.812, 8.714, 17.667], [9.176, 1.624, 20.797], [9.09, 7.639, 19.441], [3.675, 1.208, 15.39], [5.664, 0.864, 11.594], [6.68, 1.107, 21.83], [7.046, 5.268, 14.344], [9.086, 5.937, 18.296], [9.855, 2.139, 13.97], [1.382, 1.155, 21.843], [2.099, 1.297, 18.238], [7.303, 7.863, 18.038], [5.525, 1.047, 16.106], [3.718, 8.284, 13.478], [4.558, 4.234, 19.275], [8.167, 10.516, 11.578], [10.011, 10.346, 15.387], [2.065, 10.207, 19.218]]}, "run_times": ["melt and quench of 2 cells with the learned potential PET-MAD, 64 runs (177 atoms): 2,389 to 5,946 s each on 4 vCPUs (AMD EPYC, Intel Xeon).", "r²SCAN relaxation, 128 runs (177 atoms): 175 to 1,146 s each on 16 vCPUs (AMD EPYC, Intel Xeon).", "HSE06 single point, 2 runs (177 atoms): 829 to 1,433 s each on 16 vCPUs (AMD EPYC, Intel Xeon)."]}